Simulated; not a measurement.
{"formula": "Mg14HfBi", "space_group": "P-6m2", "property": "Bader charges", "method": {"name": "r²SCAN, with Bader's analysis of the density", "program": "our DFT code", "known_error": "In our tests on over 100 crystals, our DFT code's and VASP's mean charges of an element differed by 0.01 e in the median, and by about 0.3 e at most, in perchlorates, where our DFT code's match a calculation with all the electrons."}, "notes": ["Sites are numbered by element in the order of the structure's list, and are given only where an element's atoms differ by 0.05 e or more.", "A Bader charge is not an oxidation state: in a salt it's usually smaller, and in an alloy it also counts how the atoms share the space.", "Our own script averages the atoms' charges, and gives any maximum of the density on a bond between two like atoms of a non-metal or metalloid to those atoms.", "Electrons between the atoms, as in an electride, count as an atom's unless the density has a maximum there.", "The values leave out spin–orbit coupling."], "values": {"mean_charges_e": {"Mg": 0.62, "Hf": -5.87, "Bi": -2.59}, "charges_of_unlike_sites_e": {"Mg1": -0.05, "Mg2": 0.95, "Mg3": 0.37, "Mg4": 0.81}, "mean_basin_volumes_Å3": {"Mg": 16.4, "Hf": 81.0, "Bi": 52.0}, "electrons_outside_the_atoms_per_formula_unit": 0.23}, "structure": {"cell": {"a": 6.39, "c": 10.302}, "sites": [["Mg", "2g", 0, 0, 0.243], ["Mg", "3j", 0.8301, 0.1699, 0], ["Mg", "3k", 0.8347, 0.1653, 0.5], ["Mg", "6n", 0.497, 0.503, 0.2447], ["Hf", "1c", "1/3", "2/3", 0], ["Bi", "1d", "1/3", "2/3", 0.5]], "relaxed_in": "r²SCAN", "starting_structure": "a calculated one from the Alexandria database"}, "ground_state": {"method": "r²SCAN", "program": "our DFT code", "energy_above_hull_meV_per_atom": 78, "magnetic_order": "none"}, "notes_on_the_results": {"notes": ["The density has maxima away from the nuclei, whose 0.23 electrons per formula unit belong to no atom."]}, "run_times": {"this_property": ["Our DFT code, r²SCAN single point with Bader charges (16 atoms, 847 k-points): 57 s on 16 vCPUs (Intel Xeon)."]}}